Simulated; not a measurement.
{"material": "amorphous SiO₂/largely crystalline HfO₂ with an oxide layer of 75% Dy and 25% Ti", "family": "dipole layers between amorphous silica and largely crystalline hafnia", "design": {"dopant": "Dy", "codopant": "Ti", "share": 25}, "added_cations_1e14_per_cm2": {"Dy": 5.44, "Ti": 1.81}, "method": "Learned potentials made this structure. NEP89 quenched the two films, and PET-MAD relaxed them, and then, with every mass set to 25 u, melted the middle of the stack at 5000 K, held it at 3200 K for 4.5 ps, cooled it to 1400 K in 9 ps and then to 100 K, and relaxed it. r²SCAN in our DFT code at 500 eV (PAW, Γ point, dipole correction) then relaxed it for up to 12 steps, towards 0.12 eV/Å. Atoms tagged 0 stayed where the potentials put them, and those tagged 2 moved as one body. The undoped stacks' and crystalline oxides' values were calculated beforehand in our DFT code, with the same PAW files. A threshold shift is the vacuum step of a blank, which is the same stack with a layer of HfO₂, less this stack's. The learned potential is poor for open 4f shells, so it melted Y in place of Dy, and only the DFT relaxation tells the two apart. There Dy is trivalent, with its 4f electrons held in the core, so their levels are left out of the gap.", "check_against_measurements": "This method missed its check: for six elements, differences between mean shifts were 0.32 V off, where 0.25 was allowed and predicting no change gives 0.44. That supports a large change's direction, and not its size. The other quantities are unchecked. Measured with Dy alone, in other stacks: about −0.25 V from a 1 nm cap, of which an unknown share reached the interface (Van Elshocht et al., Journal of Vacuum Science and Technology B 27, 209, 2009). Measured with Ti alone, in other stacks: about +0.25 V for 1 nm of its oxide (Maeng et al., Applied Physics Letters 96, 082905, 2010).", "limits": "There is no silicon channel, gate metal or fixed charge, and the layer was put at the interface by hand. The potentials have no explicit long-range electrostatics. PET-MAD's energies favour large dipoles more than r²SCAN's do, so it probably exaggerates differences between layers. The slab's free faces can set its gap. The melt's height is fixed by an assumed volume for each oxide, which the added thickness mostly repeats.", "note": "This is one small glass. Its step scatters from glass to glass by 0.6 to 1.2 V, depending on the layer, so only the mean of many is a prediction. A state's shares are as our DFT code divides it among the atoms, and another division would give other shares.", "caution": "Some of these results are doubtful; see the notes after them.", "zero_of_the_shifts": "The blank only adds HfO₂ to HfO₂, which should shift nothing, yet its vacuum step lies 0.26 ± 0.05 V from that of the stack with no layer, for an unknown cause. So the zero of these shifts is unsure by about that much, and those from the blank were mostly more negative than the measured ones. This layer's mean shift is negative from the blank and positive from the stack with no layer, so the calculation doesn't show which way it moves a threshold.", "threshold_shift_of_all_cells_V": {"mean": -0.188, "standard_error": 0.069, "cells": 127, "mean_from_the_stack_with_no_layer": 0.077}, "r2SCAN": {"vacuum_step_hafnia_less_silica_eV": -1.926, "slab_gap_eV": 1.491, "highest_filled_state_shares": {"O": 0.93, "Si": 0.06, "Hf": 0.0, "Dy": 0.0, "Ti": 0.0}, "lowest_empty_state_shares": {"O": 0.22, "Si": 0.01, "Hf": 0.0, "Dy": 0.01, "Ti": 0.76}, "threshold_shift_V": 0.957, "largest_force_left_eV_per_angstrom": 0.076, "dopants": {"Dy": {"effective_coordination_number": 5.26, "oxygen_bond_angstrom": 2.261, "share_of_its_oxygens_on_Si": 0.46, "share_of_its_oxygens_on_Hf": 0.46}, "Ti": {"effective_coordination_number": 4.0, "oxygen_bond_angstrom": 1.845, "share_of_its_oxygens_on_Si": 0.62, "share_of_its_oxygens_on_Hf": 0.0}}, "Si_O_Si_bridges": 39, "oxygens_on_one_Si": 17, "O_O_bonds": 0}, "structure_from_the_learned_potentials": {"cell_angstrom": [10.5, 10.5, 29.0], "elements": "O O O Si O O Si O O Si Si Si O O Si Si O Si O Si O Si Si Si O O Si O Si O O O Si Si O O Si O O Si O O Si O O O O O O O O O O Si O Si Si O O Si O O O O O O O O Si O O O O Hf Hf O O O O O O O O Hf Hf O O Hf O O O Hf O O O O Hf Hf O O O O Hf O Hf O O O Hf O Hf Hf O O O O O Hf Hf Hf O O O Hf Hf O O Hf O Hf O O O Hf O Hf O O O O Hf O Hf O O O Dy Dy O O O Ti O O Ti O O Dy O Dy O O Dy O Dy", "tags": "011011110011110001000010000011011101011110111101000011001110011110001010212112212221211212111111112222111222212212111221122122111222221121122211111111111111111111111", "positions_angstrom": [[9.99, 1.163, 5.315], [6.816, 1.406, 10.614], [4.851, 7.096, 15.403], [6.334, 0.602, 7.105], [10.484, 8.569, 9.273], [7.745, 3.829, 10.197], [7.421, 2.733, 11.303], [1.269, 9.568, 11.57], [8.33, 4.993, 7.808], [7.31, 4.896, 9.072], [0.121, 1.479, 9.097], [3.757, 7.662, 9.293], [7.934, 9.544, 10.784], [0.506, 2.481, 10.318], [10.016, 8.405, 7.696], [2.273, 7.023, 6.925], [2.165, 5.665, 6.027], [5.912, 6.532, 11.173], [5.89, 4.426, 8.391], [10.462, 2.546, 6.104], [2.137, 4.033, 8.096], [7.879, 7.685, 5.882], [1.947, 4.495, 12.167], [8.198, 4.75, 6.191], [9.816, 9.944, 7.195], [5.176, 10.099, 6.553], [4.969, 8.501, 6.775], [7.59, 0.715, 6.086], [4.811, 0.83, 15.313], [6.941, 6.232, 9.926], [8.616, 7.689, 7.319], [3.807, 0.726, 14.091], [10.496, 2.56, 11.853], [7.814, 8.749, 12.167], [2.608, 6.528, 8.45], [2.057, 5.502, 13.472], [9.007, 10.452, 5.87], [4.812, 6.049, 19.27], [2.208, 5.11, 10.672], [7.736, 0.323, 9.839], [3.124, 9.18, 16.126], [3.49, 7.952, 6.33], [1.224, 5.859, 14.82], [10.066, 5.888, 14.702], [9.166, 0.934, 9.518], [5.083, 7.892, 17.67], [8.546, 9.016, 5.118], [7.512, 9.827, 13.429], [6.987, 0.029, 8.47], [0.841, 7.789, 6.974], [8.214, 6.169, 5.348], [1.482, 3.083, 5.744], [4.462, 7.02, 10.555], [4.532, 8.452, 16.22], [6.249, 7.796, 6.037], [5.566, 3.624, 6.992], [1.539, 5.134, 9.176], [6.569, 7.749, 12.047], [1.231, 0.324, 9.152], [2.477, 4.132, 6.512], [10.492, 2.224, 7.687], [6.646, 2.882, 12.696], [5.526, 9.759, 15.713], [2.696, 8.802, 9.561], [3.019, 3.343, 12.441], [5.664, 2.043, 7.305], [4.088, 3.887, 6.364], [4.992, 8.235, 8.364], [1.227, 9.408, 9.976], [6.736, 4.058, 5.944], [0.101, 5.617, 8.996], [9.41, 3.754, 5.761], [3.545, 0.386, 21.868], [8.343, 0.441, 19.59], [2.132, 5.643, 22.353], [8.444, 7.834, 15.356], [6.387, 0.369, 18.801], [8.753, 2.144, 23.833], [8.755, 9.14, 23.834], [1.953, 3.647, 18.295], [1.017, 0.394, 22.068], [6.268, 3.895, 22.068], [0.695, 9.144, 23.88], [10.142, 2.265, 16.842], [10.049, 0.393, 23.46], [8.358, 0.153, 15.847], [2.31, 2.095, 20.315], [2.133, 9.143, 22.353], [4.216, 4.409, 15.45], [8.754, 5.645, 23.835], [1.354, 2.28, 15.773], [9.205, 3.531, 19.796], [7.635, 2.307, 20.311], [9.936, 9.499, 19.503], [7.526, 5.99, 20.251], [8.432, 1.893, 18.04], [3.298, 7.497, 19.704], [5.0, 5.686, 16.954], [8.796, 7.388, 21.876], [3.503, 9.141, 23.826], [8.797, 0.388, 21.877], [0.695, 2.144, 23.881], [1.24, 0.386, 19.521], [4.856, 8.795, 20.122], [1.058, 5.526, 18.374], [6.269, 0.396, 22.068], [3.544, 3.89, 21.87], [1.016, 3.893, 22.065], [4.796, 7.393, 23.455], [10.29, 7.05, 17.731], [7.385, 9.144, 22.361], [2.131, 2.144, 22.352], [7.585, 8.972, 20.259], [5.943, 2.143, 23.881], [2.323, 7.146, 18.005], [0.574, 0.454, 17.629], [10.218, 1.874, 19.892], [4.796, 0.392, 23.453], [10.049, 3.892, 23.459], [2.88, 3.25, 16.48], [4.961, 2.341, 19.738], [1.018, 7.392, 22.067], [6.27, 7.395, 22.07], [3.469, 3.681, 19.745], [4.796, 3.893, 23.454], [5.943, 5.643, 23.882], [7.836, 7.401, 18.155], [6.299, 7.451, 19.47], [2.349, 5.606, 20.143], [7.383, 2.144, 22.36], [3.502, 2.141, 23.823], [3.504, 5.644, 23.825], [0.696, 5.642, 23.88], [10.049, 7.392, 23.459], [1.343, 7.476, 14.943], [9.222, 7.47, 19.654], [3.546, 7.389, 21.868], [5.584, 5.334, 12.142], [1.998, 9.023, 20.271], [8.794, 3.892, 21.877], [7.384, 5.644, 22.362], [5.943, 9.145, 23.881], [4.621, 0.332, 19.892], [4.382, 3.94, 17.897], [0.385, 4.055, 12.285], [10.15, 5.566, 19.887], [8.703, 5.844, 16.582], [1.158, 8.84, 16.825], [0.145, 9.517, 14.729], [0.419, 1.496, 12.957], [6.761, 4.903, 16.947], [9.998, 7.885, 14.242], [3.112, 0.168, 18.735], [6.165, 1.72, 15.137], [7.434, 9.385, 15.254], [9.205, 8.031, 12.606], [9.032, 2.944, 15.421], [8.109, 1.687, 14.059], [9.861, 4.141, 17.825], [4.824, 3.857, 13.394], [8.875, 2.356, 11.954], [1.643, 5.09, 16.19], [6.171, 2.382, 17.74], [4.206, 1.603, 16.624], [1.758, 0.008, 13.455]]}, "structure_after_r2SCAN": {"cell_angstrom": [10.5, 10.5, 29.0], "elements": "O O O Si O O Si O O Si Si Si O O Si Si O Si O Si O Si Si Si O O Si O Si O O O Si Si O O Si O O Si O O Si O O O O O O O O O O Si O Si Si O O Si O O O O O O O O Si O O O O Hf Hf O O O O O O O O Hf Hf O O Hf O O O Hf O O O O Hf Hf O O O O Hf O Hf O O O Hf O Hf Hf O O O O O Hf Hf Hf O O O Hf Hf O O Hf O Hf O O O Hf O Hf O O O O Hf O Hf O O O Dy Dy O O O Ti O O Ti O O Dy O Dy O O Dy O Dy", "tags": "011011110011110001000010000011011101011110111101000011001110011110001010212112212221211212111111112222111222212212111221122122111222221121122211111111111111111111111", "positions_angstrom": [[9.99, 1.163, 5.315], [6.818, 1.425, 10.572], [4.678, 7.09, 15.121], [6.334, 0.602, 7.105], [10.479, 8.58, 9.276], [7.778, 3.842, 10.194], [7.448, 2.728, 11.272], [1.296, 9.54, 11.576], [8.33, 4.993, 7.808], [7.31, 4.896, 9.072], [0.127, 1.468, 9.088], [3.753, 7.659, 9.284], [7.854, 9.524, 10.745], [0.502, 2.506, 10.278], [10.016, 8.405, 7.696], [2.273, 7.023, 6.925], [2.165, 5.665, 6.027], [5.879, 6.492, 11.152], [5.89, 4.426, 8.391], [10.462, 2.546, 6.104], [2.137, 4.033, 8.096], [7.879, 7.685, 5.882], [1.894, 4.488, 12.058], [8.198, 4.75, 6.191], [9.816, 9.944, 7.195], [5.176, 10.099, 6.553], [4.969, 8.501, 6.775], [7.59, 0.715, 6.086], [4.83, 0.851, 15.184], [6.93, 6.233, 9.918], [8.616, 7.689, 7.319], [3.886, 0.924, 13.909], [10.506, 2.541, 11.815], [7.763, 8.708, 12.107], [2.608, 6.528, 8.45], [2.067, 5.521, 13.324], [9.007, 10.452, 5.87], [4.743, 6.068, 18.983], [2.144, 5.149, 10.603], [7.736, 0.325, 9.824], [3.027, 9.247, 15.775], [3.49, 7.952, 6.33], [1.192, 5.842, 14.643], [10.041, 5.871, 14.501], [9.184, 0.902, 9.528], [4.988, 7.912, 17.371], [8.546, 9.016, 5.118], [7.495, 9.783, 13.376], [6.987, 0.029, 8.47], [0.841, 7.789, 6.974], [8.214, 6.169, 5.348], [1.482, 3.083, 5.744], [4.439, 7.005, 10.548], [4.411, 8.462, 15.923], [6.249, 7.796, 6.037], [5.566, 3.624, 6.992], [1.508, 5.171, 9.108], [6.519, 7.698, 12.059], [1.247, 0.324, 9.168], [2.477, 4.132, 6.512], [10.492, 2.224, 7.687], [6.681, 2.838, 12.676], [5.458, 9.751, 15.489], [2.696, 8.8, 9.544], [2.915, 3.282, 12.269], [5.664, 2.043, 7.305], [4.088, 3.887, 6.364], [4.992, 8.235, 8.364], [1.23, 9.4, 9.978], [6.736, 4.058, 5.944], [0.094, 5.684, 8.873], [9.41, 3.754, 5.761], [3.448, 0.329, 21.589], [8.267, 0.407, 19.312], [2.035, 5.586, 22.074], [8.426, 7.787, 15.177], [6.33, 0.352, 18.513], [8.656, 2.087, 23.554], [8.658, 9.083, 23.555], [1.829, 3.541, 18.032], [0.92, 0.336, 21.789], [6.171, 3.837, 21.789], [0.598, 9.087, 23.601], [10.162, 2.282, 16.653], [9.952, 0.335, 23.181], [8.325, 0.075, 15.792], [2.221, 2.021, 20.045], [2.036, 9.086, 22.074], [4.163, 4.345, 15.206], [8.657, 5.587, 23.556], [1.343, 2.184, 15.524], [9.102, 3.483, 19.514], [7.528, 2.249, 20.048], [9.853, 9.459, 19.23], [7.441, 5.957, 19.951], [8.393, 1.985, 17.833], [3.223, 7.463, 19.435], [4.892, 5.684, 16.678], [8.699, 7.33, 21.596], [3.406, 9.084, 23.547], [8.7, 0.331, 21.598], [0.597, 2.087, 23.602], [1.141, 0.329, 19.293], [4.779, 8.761, 19.856], [0.992, 5.486, 18.122], [6.172, 0.338, 21.788], [3.446, 3.833, 21.591], [0.918, 3.836, 21.786], [4.699, 7.336, 23.176], [10.232, 7.021, 17.507], [7.288, 9.087, 22.082], [2.034, 2.087, 22.073], [7.504, 8.931, 19.986], [5.845, 2.086, 23.602], [2.274, 7.108, 17.724], [0.483, 0.448, 17.42], [10.13, 1.836, 19.67], [4.699, 0.335, 23.174], [9.952, 3.835, 23.18], [2.835, 3.193, 16.238], [4.851, 2.298, 19.462], [0.921, 7.335, 21.788], [6.173, 7.337, 21.79], [3.353, 3.613, 19.477], [4.699, 3.836, 23.175], [5.846, 5.586, 23.603], [7.77, 7.388, 17.857], [6.232, 7.436, 19.162], [2.28, 5.551, 19.86], [7.286, 2.087, 22.08], [3.404, 2.084, 23.544], [3.406, 5.587, 23.546], [0.599, 5.585, 23.6], [9.952, 7.335, 23.18], [1.302, 7.45, 14.817], [9.147, 7.419, 19.382], [3.448, 7.332, 21.589], [5.556, 5.244, 12.064], [1.886, 8.948, 20.009], [8.697, 3.834, 21.598], [7.287, 5.587, 22.082], [5.846, 9.088, 23.602], [4.544, 0.283, 19.597], [4.271, 3.97, 17.664], [0.339, 4.048, 12.257], [10.079, 5.528, 19.645], [8.641, 5.796, 16.327], [1.092, 8.826, 16.638], [0.102, 9.502, 14.613], [0.442, 1.45, 12.88], [6.66, 4.911, 16.682], [9.98, 7.878, 14.074], [3.009, 0.056, 18.479], [6.207, 1.721, 15.141], [7.395, 9.315, 15.192], [9.177, 7.994, 12.454], [9.058, 2.91, 15.223], [8.104, 1.589, 13.952], [9.802, 4.162, 17.569], [4.749, 3.688, 13.204], [8.889, 2.301, 11.908], [1.605, 5.033, 15.989], [6.125, 2.426, 17.517], [4.167, 1.569, 16.496], [1.814, 0.011, 13.441]]}, "notes_on_the_results": {"known_limit": "Where our DFT code holds a lanthanide's 4f shell in the core, it uses pslibrary's PAW files with an added f projector. That projector was set by agreement with VASP, so a repeat in VASP isn't wholly independent. "}, "run_times": ["melt and quench of 2 cells with the learned potential PET-MAD, 64 runs (165 atoms): 1,990 to 5,839 s each on 4 vCPUs (AMD EPYC, Intel Xeon).", "r²SCAN relaxation in our DFT code, 128 runs (165 atoms): 114 to 1,464 s each on 16 vCPUs (AMD EPYC, Intel Xeon).", "HSE06 single point in our DFT code, 4 runs (165 atoms): 517 to 882 s each on 16 vCPUs (AMD EPYC)."]}